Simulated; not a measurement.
{"formula": "Rh4In3Sn", "space_group": "I4/mmm", "property": "relaxed structure and formation energy", "method": {"name": "r²SCAN", "program": "dft", "known_error": "On alloys and other crystals with few anions or none in our tests, it missed measured formation enthalpies by 0.05 eV per atom and volumes by 1.5% on average. Its competing phases and elements may have used any of our builds. Put on one zero, their energies agreed within 0.13 meV per atom in nine of ten, but about one magnetic run in fifty ended in another state."}, "notes": ["A learned potential took the relaxation's first steps, and DFT finished it. No distortion of lower symmetry was looked for, except any that an order of spins or orbitals brings, so the crystal may be unstable against one.", "The values with spin–orbit coupling rest on a further run, with no atom moved. All the others leave it out.", "The hull is built from a list of measured and predicted phases of these elements, in the same method. Most of those were relaxed by a learned potential and then loosely by DFT, which in a few left the potential's cell as it was.", "In our tests the cohesive energies of 22 transition metals missed by 0.4 eV per atom on average, and a compound carries its elements' errors in proportion.", "The states at the Fermi level are averaged over about 0.1 eV.", "A label such as In1 counts that element's sites, in the structure's order.", "The formation energy is relative to fcc Rh, tetragonal In and grey Sn.", "Our list of phases has no other structure of this formula, so none was compared.", "r²SCAN puts grey tin, the reference for Sn, about 0.1 eV per atom too far below white tin, the metal (against the real difference in Mehl et al., arXiv:2010.07168). So a metal's formation energy can be about 0.1 eV too high for each Sn atom, as our fit to measured intermetallics also finds, with a wide scatter. That changes its energy above the hull only where elemental Sn is a competing phase."], "values": {"formation_energy_eV_per_atom": -0.479, "energy_above_hull_meV_per_atom": 30, "cohesive_energy_eV_per_atom": 4.51, "band_gap_eV": 0.0, "states_at_fermi_level_per_eV_per_atom": 0.32, "unenhanced_sommerfeld_coefficient_mJ_per_K2_per_mol_of_atoms": 0.76, "density_g_per_cm3": 10.99, "volume_Å3_per_atom": 16.53, "magnetic_order": "none", "formation_energy_with_spin_orbit_eV_per_atom": -0.477, "band_gap_with_spin_orbit_eV": 0.0, "states_at_fermi_level_with_spin_orbit_per_eV_per_atom": 0.32, "dimensions_of_bonding": 3, "is_polar": false, "nearest_neighbours_Å": {"Rh–In": 2.76, "Rh–Sn": 2.76}, "neighbours": {"Rh": "6 In (2 at 2.76, 2 at 2.80 and 2 at 2.82 Å), 2 Sn at 2.76 Å and 4 Rh at 3.10 Å", "In1": "8 Rh at 2.76 Å and 4 Sn at 3.10 Å", "In2": "8 Rh (4 at 2.80 and 4 at 2.82 Å) and 4 In at 3.10 Å", "Sn": "8 Rh at 2.76 Å and 4 In at 3.10 Å"}, "lowest_mixture_of_other_formulas": [{"formula": "RhIn", "space_group": "Pm-3m", "share_of_atoms": 0.75, "formation_energy_eV_per_atom": -0.515, "structure_is_from": "the Materials Project"}, {"formula": "RhSn", "space_group": "Pnma", "share_of_atoms": 0.25, "formation_energy_eV_per_atom": -0.488, "structure_is_by_analogy": true}], "energy_above_that_mixture_meV_per_atom": 30}, "structure": {"cell": {"a": 4.384, "c": 13.756}, "sites": [["Rh", "8g", 0, 0.5, 0.122], ["In", "2a", 0, 0, 0], ["In", "4e", 0, 0, 0.2487], ["Sn", "2b", 0, 0, 0.5]], "relaxed_in": "r²SCAN", "before_relaxation": {"source": "a calculated one from the Alexandria database", "space_group": "I4/mmm", "cell": {"a": 4.416, "c": 13.966}, "sites": [["Rh", "8g", 0, 0.5, 0.1221], ["In", "2a", 0, 0, 0], ["In", "4e", 0, 0, 0.249], ["Sn", "2b", 0, 0, 0.5]]}}, "notes_on_the_results": {"notes": ["The RhSn in the mixture lies 27 meV per atom below a measured form, which is in space group P2_13 (COD 1538742).", "The relaxed crystal is itself among the listed phases, one from Alexandria.", "No lower state came from starting with parallel spins."]}, "run_times": {"relaxation_and_ground_state": ["The learned potential PET-MAD, first guess at the structure, which DFT may not use (8 atoms): 15 s on 4 vCPUs (Intel Xeon).", "r²SCAN single point, 5 runs (8 atoms): from 6 s (243 k-points, light settings) to 13 s (243 k-points, spin-polarised, light settings) on 4 vCPUs (AMD EPYC), summing to 48 s.", "r²SCAN relaxation (8 atoms, 288 k-points, 5 steps): 15 s on 4 vCPUs (AMD EPYC).", "r²SCAN single point with band energies (8 atoms, 400 k-points, bands at 172 k-points): 21 s on 4 vCPUs (AMD EPYC).", "r²SCAN single point with density of states (8 atoms, 147 k-points, 1,176-point k-mesh for the density of states): 19 s on 4 vCPUs (AMD EPYC).", "r²SCAN+SOC single point with density of states (8 atoms, 147 k-points, 1,176-point k-mesh for the density of states): 13 s on 16 vCPUs (AMD EPYC).", "Together these used 11 vCPU-minutes."]}}